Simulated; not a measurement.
{"formula": "Cd4TeSe3", "space_group": "Pmm2", "property": "band gap's change with temperature", "method": {"name": "the non-adiabatic theory of Allen, Heine and Cardona, with r²SCAN's electrons and harmonic phonons from displaced atoms in a supercell, and a learned potential's thermal expansion", "program": "VASP 6.6.1, with our DFT code for the Born charges, the electronic permittivity and the expansion's effect on the gap; UPET 0.3.1 for the learned potentials; phonopy 4.13.0 to test the phonons; and our own scripts for the force constants, the longest polar waves, Fröhlich's estimate and the expansion", "known_error": "In our tests on tetrahedral group IV, III–V and II–VI semiconductors, 12 slopes near 300 K were typically 12% off measurement, mostly too gentle, and 15 zero-point shifts 40% off (most against the values in Miglio et al., arXiv:2011.12765), mostly too large in size, but other crystals may err far more: in LiH the method missed nearly all of the gap's measured fall from 0 to 300 K."}, "notes": ["Each shift, and each change of the cell, is from the static crystal, whose atoms are at rest. A band edge's shift is positive upward in energy. The edges' wave vectors are the ground state's, and a real or warm crystal may order its valleys otherwise. Excitons, spin–orbit coupling and the phonons' anharmonicity are left out.", "The thermal expansion is by the quasi-harmonic approximation to first order, in the learned potential PET-OMAD, on a structure that the potential relaxed and DFT didn't. Its strains are put on the cell that is given, and DFT gives their effect on the gap.", "Such potentials' expansions are typically 10 to 20% off measurement, and sometimes far more, and they often err on which axis expands more.", "The phonons were calculated in one supercell, of 64 atoms and with one wave vector for its electrons, and interpolated to a mesh of 20×10×14, with a correction for longer polar waves.", "The interpolation has the atoms' dipoles but not their quadrupoles, which overstates the piezoelectric coupling to sound, and can steepen the gap's fall by a few hundredths of a meV/K.", "With Te, spin–orbit coupling can change an edge and its shift.", "The vibrations are calculated without rVV10, in the cell that was relaxed with it.", "Fröhlich's binding, αħω, is what the field of the polar phonons alone would give a carrier at its band edge, and is only for comparison. Its mass is the square of the mean of √m over directions and over the edge's bands, a polar phonon's energy from the edge.", "The gap at 300 K is the ground state's gap without spin–orbit coupling plus the shift, so it has that gap's error.", "The remaining notes are on the crystal's structure and ground state.", "Without spin–orbit coupling, a narrow gap in r²SCAN+rVV10 of a compound of Sb, Te, Hg or Tl can be too wide as well as too narrow.", "With spin–orbit coupling a gap in r²SCAN+rVV10 is usually too narrow, so it needn't be nearer the real one than the gap without."], "values": {"slope_at_300_K_meV_per_K": -0.37, "zero_point_shift_meV": -56, "shift_at_300_K_meV": -143, "change_from_0_to_300_K_meV": -87, "band_gap_at_300_K_in_r²SCAN+rVV10_eV": 0.69, "by_vibrations_at_a_fixed_lattice": {"slope_at_300_K_meV_per_K": -0.35, "zero_point_shift_meV": -49, "shift_at_300_K_meV": -136}, "by_thermal_expansion": {"slope_at_300_K_meV_per_K": -0.02, "zero_point_shift_meV": -7, "shift_at_300_K_meV": -7}, "valence_edge_at_a_fixed_lattice": {"at": "Γ", "slope_at_300_K_meV_per_K": 0.23, "zero_point_shift_meV": 32, "shift_at_300_K_meV": 87}, "conduction_edge_at_a_fixed_lattice": {"at": "Γ", "slope_at_300_K_meV_per_K": -0.12, "zero_point_shift_meV": -17, "shift_at_300_K_meV": -48}, "frohlich_coupling": {"hole": 0.85, "electron": 0.34}, "frohlich_binding_meV": {"hole": 20, "electron": 8}, "frohlich_mass_m_e": {"hole": 0.55, "electron": 0.092}, "mean_electronic_permittivity": 6.9, "mean_static_permittivity": 10.2, "mean_polar_phonon_meV": 24, "mean_phonon_meV": 15, "rms_displacement_along_one_axis_pm": {"Se": {"0 K": 4.7, "300 K": 13.4}, "Cd": {"0 K": 4.9, "300 K": 15.6}, "Te": {"0 K": 4.3, "300 K": 13.8}}, "volume_change_in_a_learned_potential_percent": {"0 K": 0.32, "300 K": 0.43}, "axes_change_at_300_K_in_a_learned_potential_percent": {"a": 0.19, "b": 0.19, "c": 0.05}}, "structure": {"cell": {"a": 4.391, "b": 8.786, "c": 6.187}, "sites": [["Cd", "1a", 0, 0, 0], ["Cd", "1b", 0, 0.5, 0.038], ["Cd", "2h", 0.5, 0.2616, 0.5377], ["Te", "1c", 0.5, 0, 0.2792], ["Se", "1d", 0.5, 0.5, 0.278], ["Se", "2g", 0, 0.2585, 0.7789]], "relaxed_in": "r²SCAN+rVV10", "starting_structure": "a calculated one from the Materials Project"}, "ground_state": {"method": "r²SCAN+rVV10", "program": "our DFT code", "energy_above_hull_meV_per_atom": 8, "band_gap_eV": 0.83, "band_gap_with_spin_orbit_eV": 0.71, "magnetic_order": "none"}, "notes_on_the_results": {"notes": ["A second learned potential, PET-MAD, gives its own expansion, likewise of a structure that it relaxed, which moves the gap by −7 meV at 0 K and −8 meV at 300 K, with a slope of −0.019 meV/K.", "Halving that mesh moves the shifts at 0 and 300 K by 16 and 6 meV, and the slope by 0.05 meV/K.", "In VASP's runs for the vibrations, the gap between the wave vectors of the ground state's edges is 0.87 eV before any shift."]}, "run_times": {"this_property": ["Our DFT code, r²SCAN single point (8 atoms, 96 k-points): 15 s on 4 vCPUs (AMD EPYC).", "Our DFT code, r²SCAN DFPT permittivity and Born charges with their ground state (8 atoms, 96 k-points, 350-point k-mesh for the density and further k-points of its own for the field's response): 79 s on 16 vCPUs (AMD EPYC).", "The learned potential PET-OMAD, relaxation, and quasi-harmonic phonons in supercells (8-atom unit cell): 87 s on 4 vCPUs (AMD EPYC).", "Our DFT code, r²SCAN+rVV10 single point, 7 runs (8 atoms, 144 k-points): 19 to 22 s each on 4 vCPUs (AMD EPYC), summing to 2.5 min.", "Our DFT code, r²SCAN+rVV10 single point with band energies, 7 runs (8 atoms, 96 k-points, bands at 36 k-points): 22 to 26 s each on 4 vCPUs (AMD EPYC), summing to 2.8 min.", "The learned potential PET-MAD, relaxation, and quasi-harmonic phonons in supercells (8-atom unit cell): 2.1 min on 4 vCPUs (AMD EPYC)."]}}